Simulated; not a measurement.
{"formula": "PbS", "space_group": "Fm-3m", "property": "the elastic constants, and the bulk, shear and Young's moduli", "method": {"name": "small strains, starting from the crystal as relaxed in r²SCAN", "program": "our DFT code", "run_in": "r²SCAN", "as_run": ["Our DFT code strained the relaxed crystal, in r²SCAN."], "in_general": "The cell is strained slightly along each independent direction, its atoms are relaxed, and the elastic constants are read from the stresses, in the ground state's own method and magnetic order. The moduli are Hill's means for a dense polycrystal at 0 K. They say how a perfect crystal gives at first, and nothing of when it yields or breaks. Our DFT code, VASP or ABINIT gives the forces and stresses, and our own scripts fit the constants to them. Outside our DFT code they also relax the atoms, and they correct VASP's stress for its cutoff."}, "notes": ["Our DFT code strained the relaxed crystal, in r²SCAN."], "structure": {"cell": {"a": 5.974}, "sites": [["Pb", "4a", 0, 0, 0], ["S", "4b", 0.5, 0.5, 0.5]], "relaxed_in": "r²SCAN", "starting_structure": "a measured one from the Crystallography Open Database"}, "values": {"bulk_modulus_in_GPa": 58, "shear_modulus_in_GPa": 32, "Young's_modulus_in_GPa": 81}, "notes_on_the_results": {"notes": ["Elastic constants in GPa (atoms relaxed under strains of about 1%): C₁₁ = 138, C₁₂ = 17.5, C₄₄ = 20.5.", "A polycrystal, by Hill's mean: bulk modulus 57.7 GPa, shear modulus 32.1 GPa, Young's modulus 81.3 GPa, Poisson's ratio 0.27."]}, "run_times": {"this_calculation": ["Our DFT code, r²SCAN relaxation in a fixed cell for the elastic constants, 2 runs (2 atoms, 7×7×7 k-mesh, 1 step): 3 to 4 s each on 4 vCPUs (Intel Xeon)."]}}